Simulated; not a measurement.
{"formula": "RbGdTe4", "space_group": "P4/nbm", "property": "magnetic ordering temperature, exchange couplings and magnons", "method": {"name": "r²SCAN+rVV10 fit to collinear orders' energies, with a classical Monte Carlo", "program": "The DFT code and UppASD 6.0.2", "known_error": "Our tests had too few crystals with such spins to give its error."}, "notes": ["The couplings are from the energies of collinear orders, with the relaxed crystal held. 11 runs were made, in cells of up to 24 atoms. The k-meshes have 27 to 54 points.", "The Curie–Weiss temperature is much rougher than an ordering temperature, and can have the wrong sign where couplings compete.", "A coupling's neighbours are the number of such pairs that an atom of its first site has, on average.", "With the same couplings, quantum spins S would have mean-field and Curie–Weiss temperatures (S + 1)/S times as large as these classical ones.", "The model leaves out the spins' dipolar energy, which matters where they order at a few kelvin.", "The values leave out spin–orbit coupling.", "The remaining notes are on the crystal's structure and ground state.", "r²SCAN+rVV10 can choose the wrong magnetic order, or give one to a crystal that really has none."], "caution": "Some of these results are doubtful; see the notes after them.", "values": {"neel_temperature_K": 2.9, "mean_field_temperature_K": 7.3, "curie_weiss_temperature_K": -16, "model_keeps_the_order": true, "magnon_bandwidth_meV": 0.85, "fastest_magnon_speed_km_per_s": 0.62, "mean_spins_with_what_they_induce_μB": {"Gd": 7.0}, "chief_couplings": [{"pair": "Gd–Gd", "distance_Å": 4.86, "neighbours": 4, "spins": "half opposed", "J_meV": -0.53}, {"pair": "Gd–Gd", "distance_Å": 6.87, "neighbours": 4, "spins": "opposed", "J_meV": -0.47}]}, "structure": {"origin_choice": 2, "cell": {"a": 6.871, "c": 8.988}, "sites": [["Rb", "2a", 0.25, 0.25, 0], ["Gd", "2b", 0.25, 0.25, 0.5], ["Te", "8m", 0.1061, 0.8939, 0.2949]], "relaxed_in": "r²SCAN+rVV10", "starting_structure": "a measured one from the Crystallography Open Database"}, "ground_state": {"method": "r²SCAN+rVV10", "program": "dft", "energy_above_hull_meV_per_atom": 0, "magnetic_order": "antiferromagnetic"}, "notes_on_the_results": {"notes": ["They are fitted to E = −Σ J e·e over pairs of unit vectors, so a positive J favours parallel spins. There are 3 couplings, out to 9.0 Å, which take in those of longer bonds. Of the couplings, 1 is too small to tell from none, and taken as none. The fit misses the energies by 0.05 meV per spin, where those energies span 3.0 meV per spin. So large a misfit could hide weak couplings that matter, so the results are rough.", "All of one atom's couplings add up to: Gd +1.90 meV. In such a sum each counts as positive where it favours this order. In the model, parallel spins lie 3.0 meV per spin above this order, with the structure held.", "In the model this order is stable against every small turn, so no spiral, canting or other order lies lower.", "In one direction its order has next to no stiffness, since its layers or chains are hardly coupled or since couplings cancel, and a lone layer or chain of such spins never quite orders. So the Monte Carlo's figure is only an estimate: the temperature at which the order spreads across the finite sample that was simulated, or across one of its layers. Whether and where the real crystal orders would depend on its anisotropy and on quantum fluctuations, which are left out. Couplings that oppose this order cancel 36% of those that favour it. The Monte Carlo's figure is sensitive to errors in that share.", "The magnons are from linear spin-wave theory without anisotropy. The lowest branch's long waves travel at up to 0.33 km/s. Another branch, with little or no gap, reaches 0.62 km/s, by the same theory in our own scripts. The second is taken as the magnons' speed.", "The remaining notes are on the crystal's structure and ground state.", "In r²SCAN+rVV10, a gap as narrow as this crystal's is often half the real one, or less."]}, "run_times": {"this_property": ["r²SCAN+rVV10 single point, 9 runs (24 atoms, spin-polarised): from 11 s (3×3×3 k-mesh) to 27 s (32 k-points) on 16 vCPUs (AMD EPYC), summing to 2.9 min.", "r²SCAN+rVV10 single point, 2 runs (12 atoms, 54 k-points, spin-polarised): 22 to 34 s each on 4 vCPUs (AMD EPYC).", "UppASD, classical Heisenberg Monte Carlo temperature scan with the model's ground state and spin waves (4 spins and 16 couplings per cell, supercells of some thousands of spins): 29 s on 16 vCPUs (Intel Xeon).", "Together these used 58 vCPU-minutes."]}}